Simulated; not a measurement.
{"formula": "Cs2CoSiO4", "space_group": "Cmc2_1", "property": "electric field gradients and quadrupole couplings", "method": {"name": "r²SCAN+U (U = 2.3 eV on Co)", "program": "dft", "known_error": "In our tests on 74 crystals, none a known magnet or with a U, 83 quadrupole couplings lay typically 10% from the measured ones, but small ones can be far off, and in four salts with nearly degenerate d orbitals Fe's Mössbauer splittings were mostly 1.6 to 3 times too large."}, "notes": ["The gradients are for atoms at rest. Vzz is the tensor's principal value of largest size. A coupling is the size of eQVzz/h, for the isotope's tabulated quadrupole moment Q (Stone, IAEA, INDC(NDS)-0833, 2021). A site's number counts its element's sites in the structure's order.", "The gradients are those of the magnetic state, whose order, uneven filling of the orbitals or slight distortion can give a site a gradient or an asymmetry that the structure's symmetry forbids. Where it makes a site's atoms differ, the largest is given. An NQR line leaves out the hyperfine field of that order, which would split it.", "The remaining notes are on the crystal's structure and ground state.", "In our tests on oxides, the gap in r²SCAN with a U missed measured ones by 0.5 eV on average, and was about as often too wide as too narrow.", "r²SCAN+U can choose the wrong magnetic order, or give one to a crystal that really has none."], "caution": "Some of these results are doubtful; see the notes after them.", "values": {"sites": {"Cs1": {"Vzz_1e21_V_per_m2": 9.13, "asymmetry": 0.18, "isotope": "133Cs", "quadrupole_coupling_size_MHz": 0.757, "highest_NQR_line_MHz": 0.162}, "Cs2": {"Vzz_1e21_V_per_m2": 6.27, "asymmetry": 0.36, "isotope": "133Cs", "quadrupole_coupling_size_MHz": 0.52, "highest_NQR_line_MHz": 0.11}, "Co": {"Vzz_1e21_V_per_m2": 5.14, "asymmetry": 0.35, "Vzz_axis": "along a", "isotope": "59Co", "quadrupole_coupling_size_MHz": 52.2, "highest_NQR_line_MHz": 11.1}, "Si": {"Vzz_1e21_V_per_m2": 1.04, "asymmetry": 0.39}, "O1": {"Vzz_1e21_V_per_m2": 4.05, "asymmetry": 0.9, "isotope": "17O", "quadrupole_coupling_size_MHz": 2.51, "highest_NQR_line_MHz": 0.674}, "O2": {"Vzz_1e21_V_per_m2": -3.89, "asymmetry": 0.89, "isotope": "17O", "quadrupole_coupling_size_MHz": 2.41, "highest_NQR_line_MHz": 0.649}, "O3": {"Vzz_1e21_V_per_m2": 6.16, "asymmetry": 0.39, "isotope": "17O", "quadrupole_coupling_size_MHz": 3.81, "highest_NQR_line_MHz": 1.11}}}, "structure": {"cell": {"a": 5.84, "b": 12.488, "c": 8.148}, "sites": [["Cs", "4a", 0, 0.0742, 0], ["Cs", "4a", 0, 0.4068, 0.8536], ["Co", "4a", 0, 0.2069, 0.5788], ["Si", "4a", 0, 0.3025, 0.2929], ["O", "4a", 0, 0.1731, 0.3347], ["O", "4a", 0, 0.3554, 0.479], ["O", "8b", 0.2277, 0.3408, 0.1925]], "relaxed_in": "r²SCAN+U (U = 2.3 eV on Co)", "starting_structure": "a measured one from the Crystallography Open Database"}, "ground_state": {"method": "r²SCAN+U", "program": "dft", "energy_above_hull_meV_per_atom": 0, "magnetic_order": "antiferromagnetic"}, "notes_on_the_results": {"notes": ["By Löwdin's projections, Co's d orbitals hold 7.25 electrons, and dxy + dx²−y² − (dxz + dyz)/2 − dz² is +0.29, with z along the axis of Vzz. These counts move charge from anions to cations, so they compare only between sites with like neighbours, and to about 0.03 electron. A positive imbalance makes Vzz more positive, but uneven p orbitals, which aren't counted, often outweigh it.", "Where the asymmetry is near 1, Vzz's sign and axis say little.", "The remaining notes are on the crystal's structure and ground state.", "The electrons with a U may settle in several states, and this is the lowest that a search found in this cell."]}, "run_times": {"this_property": ["r²SCAN+U single point with electric field gradients (32 atoms, 96 k-points, spin-polarised): 81 s on 16 vCPUs (AMD EPYC).", "r²SCAN+U single point (32 atoms, 96 k-points, spin-polarised): 95 s on 16 vCPUs (AMD EPYC).", "Together these used 47 vCPU-minutes."]}}